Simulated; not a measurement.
{"material": "amorphous SiO₂/largely crystalline HfO₂ with an oxide layer of 50% La and 50% Pm", "family": "dipole layers between amorphous silica and largely crystalline hafnia", "design": {"dopant": "La", "codopant": "Pm", "share": 50}, "added_cations_1e14_per_cm2": {"La": 3.63, "Pm": 3.63}, "method": "Learned potentials made this structure. NEP89 quenched the two films, and PET-MAD relaxed them, and then, with every mass set to 25 u, melted the middle of the stack at 5000 K, held it at 3200 K for 4.5 ps, cooled it to 1400 K in 9 ps and then to 100 K, and relaxed it. r²SCAN in our DFT code at 500 eV (PAW, Γ point, dipole correction) then relaxed it for up to 12 steps, towards 0.12 eV/Å. Atoms tagged 0 stayed where the potentials put them, and those tagged 2 moved as one body. The undoped stacks' and crystalline oxides' values were calculated beforehand in our DFT code, with the same PAW files. A threshold shift is the vacuum step of a blank, which is the same stack with a layer of HfO₂, less this stack's. The learned potential is poor for open 4f shells, so it melted La in place of Pm, and only the DFT relaxation tells the two apart. There Pm is trivalent, with its 4f electrons held in the core, so their levels are left out of the gap.", "check_against_measurements": "This method missed its check: for six elements, differences between mean shifts were 0.32 V off, where 0.25 was allowed and predicting no change gives 0.44. That supports a large change's direction, and not its size. The other quantities are unchecked. No measured shift was compared for Pm.", "limits": "There is no silicon channel, gate metal or fixed charge, and the layer was put at the interface by hand. The potentials have no explicit long-range electrostatics. PET-MAD's energies favour large dipoles more than r²SCAN's do, so it probably exaggerates differences between layers. The slab's free faces can set its gap. The melt's height is fixed by an assumed volume for each oxide, which the added thickness mostly repeats.", "note": "This is one small glass. Its step scatters from glass to glass by 0.6 to 1.2 V, depending on the layer, so only the mean of many is a prediction. A state's shares are as our DFT code divides it among the atoms, and another division would give other shares.", "caution": "Some of these results are doubtful; see the notes after them.", "zero_of_the_shifts": "The blank only adds HfO₂ to HfO₂, which should shift nothing, yet its vacuum step lies 0.26 ± 0.05 V from that of the stack with no layer, for an unknown cause. So the zero of these shifts is unsure by about that much, and those from the blank were mostly more negative than the measured ones.", "threshold_shift_of_all_cells_V": {"mean": -0.675, "standard_error": 0.064, "cells": 128, "mean_from_the_stack_with_no_layer": -0.411}, "r2SCAN": {"vacuum_step_hafnia_less_silica_eV": -1.606, "slab_gap_eV": 4.259, "highest_filled_state_shares": {"O": 0.94, "Si": 0.01, "Hf": 0.01, "La": 0.03, "Pm": 0.01}, "lowest_empty_state_shares": {"O": 0.45, "Si": 0.01, "Hf": 0.43, "La": 0.03, "Pm": 0.08}, "threshold_shift_V": 0.106, "largest_force_left_eV_per_angstrom": 0.108, "dopants": {"La": {"effective_coordination_number": 5.23, "oxygen_bond_angstrom": 2.396, "share_of_its_oxygens_on_Si": 0.42, "share_of_its_oxygens_on_Hf": 0.54}, "Pm": {"effective_coordination_number": 5.09, "oxygen_bond_angstrom": 2.369, "share_of_its_oxygens_on_Si": 0.5, "share_of_its_oxygens_on_Hf": 0.44}}, "Si_O_Si_bridges": 42, "oxygens_on_one_Si": 12, "O_O_bonds": 0}, "structure_from_the_learned_potentials": {"cell_angstrom": [10.5, 10.5, 30.0], "elements": "O Si O O O O Si O O O Si O O O Si O O Si O Si O Si O O O Si O Si Si O Si Si O O O O Si O O O O O Si O O O O O Si Si Si Si O O O O O O O O Si O O Si Si Si O O Si O Si O O Hf O Hf Hf Hf Hf O Hf O Hf Hf O O Hf O Hf O Hf O Hf O O Hf O O O Hf O Hf O O O O O O O O O O Hf O O O O O O O O O O O Hf Hf Hf O Hf O O Hf O O O O Hf O Hf O Hf O O O O La O O O O O La O O La Pm Pm O Pm O O Pm La O", "tags": "01010000100110100100010101110100001000111101111011010101101111101001001111221122122112121211222211111221222112212122211112221221111212111222212111111111111111111111", "positions_angstrom": [[2.121, 7.28, 5.465], [6.37, 9.018, 10.081], [10.264, 1.556, 8.2], [6.013, 1.877, 18.672], [2.691, 8.242, 7.954], [8.355, 8.876, 7.02], [4.831, 10.38, 6.349], [0.05, 10.174, 6.239], [3.143, 9.265, 15.421], [6.27, 8.581, 8.587], [0.687, 0.964, 6.976], [2.535, 9.158, 11.734], [1.257, 2.95, 10.29], [10.127, 7.461, 5.836], [1.354, 8.059, 11.639], [0.096, 8.623, 8.252], [5.405, 4.219, 6.615], [5.925, 5.01, 10.297], [1.073, 3.748, 7.805], [0.381, 2.865, 8.959], [3.674, 9.359, 5.77], [8.44, 3.303, 10.517], [3.021, 3.514, 5.942], [8.377, 10.232, 12.56], [0.8, 4.905, 5.481], [5.241, 1.392, 13.173], [8.366, 7.528, 12.802], [2.889, 0.245, 15.96], [0.868, 6.426, 6.049], [6.937, 3.744, 10.065], [1.425, 3.586, 6.23], [3.498, 0.993, 8.571], [4.831, 1.484, 5.875], [4.603, 10.494, 7.941], [6.663, 0.081, 10.328], [6.742, 6.724, 6.858], [9.913, 8.779, 6.79], [4.023, 2.496, 8.173], [3.478, 0.558, 10.139], [4.261, 2.601, 12.813], [9.818, 8.864, 14.51], [9.528, 6.271, 10.759], [6.857, 8.356, 7.102], [4.773, 4.696, 11.393], [1.498, 6.858, 12.692], [9.515, 3.731, 9.389], [6.829, 6.112, 11.107], [1.055, 6.288, 7.667], [4.559, 4.195, 12.972], [8.206, 6.974, 11.222], [1.317, 7.613, 8.557], [9.312, 8.926, 13.008], [0.813, 2.128, 5.826], [10.463, 8.869, 11.86], [2.126, 0.716, 7.719], [4.919, 8.772, 10.759], [10.47, 1.716, 14.253], [6.137, 9.443, 6.106], [8.622, 1.68, 10.702], [1.471, 7.337, 10.144], [3.862, 9.921, 11.261], [8.918, 3.869, 11.962], [5.894, 4.289, 13.948], [5.452, 5.758, 7.228], [7.631, 0.673, 11.451], [3.242, 7.932, 6.437], [4.287, 6.706, 6.621], [7.772, 8.369, 10.54], [4.372, 2.923, 6.63], [5.309, 5.519, 8.835], [0.973, 1.783, 15.478], [7.655, 7.343, 20.651], [2.714, 1.989, 18.772], [7.697, 5.894, 19.09], [2.478, 3.458, 22.514], [4.228, 4.872, 23.0], [4.284, 5.891, 18.972], [0.715, 5.665, 18.896], [4.228, 10.119, 23.013], [5.983, 5.984, 22.72], [5.951, 8.453, 20.385], [9.477, 3.454, 22.518], [0.728, 4.869, 23.0], [2.553, 8.661, 20.442], [4.183, 7.369, 20.387], [2.478, 0.732, 22.717], [9.34, 8.547, 20.387], [4.227, 8.745, 24.485], [9.452, 3.175, 20.399], [7.724, 3.496, 24.472], [4.24, 0.684, 19.145], [2.615, 1.668, 15.111], [9.479, 2.203, 24.102], [2.477, 8.706, 22.53], [4.225, 3.5, 24.471], [0.729, 10.117, 23.013], [0.651, 4.691, 20.795], [7.733, 9.871, 20.866], [2.54, 4.699, 18.866], [9.407, 4.351, 16.563], [9.43, 4.444, 18.772], [7.73, 4.87, 23.003], [0.728, 6.304, 24.53], [9.2, 1.822, 18.818], [4.229, 1.061, 24.53], [5.975, 3.459, 22.516], [5.976, 8.707, 22.53], [5.883, 4.558, 18.731], [7.782, 3.006, 16.256], [0.729, 1.059, 24.532], [0.731, 3.498, 24.47], [9.108, 9.663, 18.682], [2.479, 7.45, 24.109], [4.268, 4.627, 20.837], [7.734, 6.303, 24.533], [9.478, 0.726, 22.722], [5.98, 0.732, 22.719], [5.014, 7.139, 14.774], [7.356, 8.275, 15.95], [4.3, 2.092, 20.663], [9.513, 7.018, 19.059], [9.48, 5.982, 22.715], [9.476, 8.703, 22.528], [4.228, 6.305, 24.529], [5.945, 3.279, 20.395], [7.727, 10.117, 23.015], [5.979, 2.207, 24.1], [5.98, 9.828, 18.855], [2.525, 3.27, 20.364], [7.626, 2.065, 20.738], [7.697, 4.617, 20.767], [2.479, 2.208, 24.099], [2.757, 9.784, 18.829], [2.477, 5.984, 22.715], [8.021, 5.858, 17.018], [0.738, 2.191, 20.531], [7.642, 0.674, 19.267], [7.729, 1.058, 24.535], [9.48, 7.45, 24.109], [0.729, 8.745, 24.485], [5.98, 7.453, 24.111], [4.313, 9.899, 20.885], [7.724, 8.744, 24.486], [1.543, 7.275, 19.568], [6.674, 1.644, 12.357], [9.409, 8.073, 16.657], [6.068, 7.138, 18.719], [0.454, 2.897, 16.534], [4.166, 0.597, 16.955], [5.776, 1.35, 14.691], [4.548, 0.062, 12.583], [0.732, 0.702, 18.742], [3.774, 6.657, 17.236], [0.657, 9.619, 20.801], [8.382, 2.615, 13.958], [7.09, 6.298, 14.561], [5.226, 8.56, 16.672], [9.12, 4.757, 14.659], [0.599, 4.828, 11.532], [0.356, 5.889, 16.891], [1.225, 0.333, 16.407], [5.563, 2.792, 16.433], [2.823, 6.779, 14.843], [3.276, 4.894, 13.629]]}, "structure_after_r2SCAN": {"cell_angstrom": [10.5, 10.5, 30.0], "elements": "O Si O O O O Si O O O Si O O O Si O O Si O Si O Si O O O Si O Si Si O Si Si O O O O Si O O O O O Si O O O O O Si Si Si Si O O O O O O O O Si O O Si Si Si O O Si O Si O O Hf O Hf Hf Hf Hf O Hf O Hf Hf O O Hf O Hf O Hf O Hf O O Hf O O O Hf O Hf O O O O O O O O O O Hf O O O O O O O O O O O Hf Hf Hf O Hf O O Hf O O O O Hf O Hf O Hf O O O O La O O O O O La O O La Pm Pm O Pm O O Pm La O", "tags": "01010000100110100100010101110100001000111101111011010101101111101001001111221122122112121211222211111221222112212122211112221221111212111222212111111111111111111111", "positions_angstrom": [[2.121, 7.28, 5.465], [6.315, 9.118, 10.049], [10.264, 1.556, 8.2], [5.563, 2.457, 18.403], [2.691, 8.242, 7.954], [8.355, 8.876, 7.02], [4.831, 10.38, 6.349], [0.05, 10.174, 6.239], [2.953, 9.715, 15.177], [6.27, 8.581, 8.587], [0.687, 0.964, 6.976], [2.485, 9.128, 11.771], [1.201, 3.02, 10.314], [10.127, 7.461, 5.836], [1.204, 8.143, 11.574], [0.096, 8.623, 8.252], [5.405, 4.219, 6.615], [5.906, 5.098, 10.305], [1.073, 3.748, 7.805], [0.381, 2.865, 8.959], [3.674, 9.359, 5.77], [8.435, 3.408, 10.434], [3.021, 3.514, 5.942], [8.216, 10.37, 12.455], [0.8, 4.905, 5.481], [5.117, 1.544, 13.071], [8.327, 7.674, 12.765], [2.591, 0.672, 15.706], [0.868, 6.426, 6.049], [6.921, 3.85, 10.051], [1.425, 3.586, 6.23], [3.498, 0.993, 8.571], [4.831, 1.484, 5.875], [4.603, 10.494, 7.941], [6.572, 0.2, 10.203], [6.742, 6.724, 6.858], [9.913, 8.779, 6.79], [4.023, 2.496, 8.173], [3.395, 0.556, 10.129], [4.131, 2.771, 12.786], [9.791, 9.175, 14.336], [9.457, 6.405, 10.652], [6.857, 8.356, 7.102], [4.72, 4.817, 11.364], [1.168, 6.949, 12.64], [9.51, 3.788, 9.298], [6.786, 6.211, 11.131], [1.055, 6.288, 7.667], [4.364, 4.385, 12.923], [8.158, 7.091, 11.191], [1.317, 7.613, 8.557], [9.222, 9.121, 12.861], [0.813, 2.128, 5.826], [10.362, 9.05, 11.689], [2.126, 0.716, 7.719], [4.89, 8.85, 10.777], [10.172, 2.006, 13.987], [6.137, 9.443, 6.106], [8.55, 1.791, 10.631], [1.447, 7.35, 10.139], [3.779, 9.95, 11.272], [8.927, 4.005, 11.856], [5.627, 4.553, 13.994], [5.452, 5.758, 7.228], [7.51, 0.816, 11.341], [3.242, 7.932, 6.437], [4.287, 6.706, 6.621], [7.714, 8.494, 10.538], [4.372, 2.923, 6.63], [5.309, 5.519, 8.835], [0.652, 2.144, 15.217], [7.19, 7.929, 20.341], [2.278, 2.573, 18.479], [7.241, 6.45, 18.794], [2.007, 4.054, 22.217], [3.758, 5.468, 22.703], [3.843, 6.468, 18.682], [0.268, 6.236, 18.654], [3.757, 10.715, 22.717], [5.512, 6.58, 22.423], [5.495, 9.038, 20.075], [9.006, 4.05, 22.221], [0.257, 5.465, 22.703], [2.086, 9.251, 20.138], [3.725, 7.964, 20.066], [2.007, 1.328, 22.421], [8.877, 9.138, 20.086], [3.756, 9.341, 24.188], [8.994, 3.737, 20.134], [7.254, 4.093, 24.176], [3.792, 1.256, 18.856], [2.286, 2.088, 14.856], [9.008, 2.799, 23.805], [2.007, 9.302, 22.233], [3.754, 4.096, 24.174], [0.258, 10.714, 22.717], [0.193, 5.288, 20.53], [7.274, 10.458, 20.572], [2.094, 5.288, 18.597], [9.021, 4.751, 16.371], [8.983, 5.005, 18.533], [7.259, 5.466, 22.706], [0.257, 6.9, 24.234], [8.756, 2.405, 18.569], [3.758, 1.657, 24.233], [5.505, 4.056, 22.219], [5.505, 9.303, 22.233], [5.436, 5.138, 18.446], [7.469, 3.332, 16.133], [0.258, 1.656, 24.235], [0.26, 4.094, 24.174], [8.66, 10.235, 18.382], [2.008, 8.047, 23.812], [3.817, 5.218, 20.55], [7.263, 6.9, 24.237], [9.007, 1.323, 22.426], [5.51, 1.328, 22.423], [4.759, 7.47, 14.628], [7.067, 8.709, 15.633], [3.846, 2.672, 20.386], [9.06, 7.574, 18.789], [9.009, 6.578, 22.419], [9.006, 9.299, 22.232], [3.758, 6.901, 24.232], [5.485, 3.858, 20.105], [7.256, 10.713, 22.719], [5.508, 2.804, 23.804], [5.545, 10.385, 18.536], [2.087, 3.841, 20.072], [7.158, 2.637, 20.467], [7.228, 5.203, 20.48], [2.008, 2.804, 23.802], [2.291, 10.385, 18.547], [2.006, 6.58, 22.418], [7.591, 6.28, 16.719], [0.297, 2.79, 20.237], [7.193, 1.26, 18.977], [7.258, 1.654, 24.238], [9.009, 8.046, 23.812], [0.258, 9.341, 24.188], [5.509, 8.049, 23.814], [3.857, 10.486, 20.587], [7.253, 9.34, 24.19], [1.082, 7.899, 19.209], [6.51, 1.797, 12.199], [9.093, 8.577, 16.424], [5.632, 7.718, 18.398], [0.056, 3.236, 16.269], [3.831, 1.108, 16.703], [5.678, 1.557, 14.58], [4.428, 0.184, 12.562], [0.286, 1.301, 18.422], [3.351, 7.273, 16.974], [0.189, 10.21, 20.504], [8.086, 2.902, 13.848], [6.832, 6.67, 14.445], [4.938, 9.014, 16.365], [8.703, 5.089, 14.479], [0.489, 4.946, 11.416], [-0.064, 6.327, 16.654], [0.93, 0.708, 16.146], [5.281, 3.138, 16.12], [2.584, 7.104, 14.653], [3.043, 5.103, 13.464]]}, "notes_on_the_results": {"known_limit": "Where our DFT code holds a lanthanide's 4f shell in the core, it uses pslibrary's PAW files with an added f projector. That projector was set by agreement with VASP, so a repeat in VASP isn't wholly independent. "}, "run_times": ["melt and quench of 2 cells with the learned potential PET-MAD, 64 runs (164 atoms): 2,078 to 4,706 s each on 4 vCPUs (AMD EPYC, Intel Xeon).", "r²SCAN relaxation in our DFT code, 128 runs (164 atoms): 149 to 1,070 s each on 16 vCPUs (AMD EPYC, Intel Xeon).", "HSE06 single point in our DFT code, 4 runs (164 atoms): 526 to 915 s each on 16 vCPUs (AMD EPYC, Intel Xeon)."]}